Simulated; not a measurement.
{"formula": "RbGeBr3", "space_group": "Pna2_1", "property": "orbital make-up of the electronic states", "method": {"name": "r²SCAN+rVV10, with Löwdin's projections of the states", "program": "our DFT code", "known_error": "In our tests on 61 crystals, our DFT code and VASP agreed within 0.05 eV on a centre and 1 point on a share nine times in ten, but another choice of orbitals often changes a share by 10 to 60% of itself, and typically moves a centre by 0.1 eV, or by 0.3 for an early metal's d and 0.7 for a metal's p."}, "notes": ["Our DFT code projects the states on free atoms' orbitals, made orthogonal by Löwdin's method, and our own script averages over energy, so counts and shares are approximate.", "A shell's centre is the mean energy of the middle 80% of its filled states, over all its element's atoms, and its marks are the means around their 10% and 90% points. Its count includes its share of the bonds, so a formally empty shell has one too.", "Energies are from the valence-band top, and states are counted down to −17 eV. A shell may have gaps between its marks, so its centre is a mean and needn't be a level. Weight in a distant band can pull a mark far out, and the centre too.", "The shares of the highest filled and the lowest empty state are means over any states that are degenerate with them. Those within 0.3 eV can differ, since a flatter band nearby can outweigh that state.", "The rest of the states lies in shells that aren't named, such as most elements' outer s, or in no orbital, as between the atoms. Most metals' empty p shells aren't projected on, so their neighbours' counts and shares take in part of that weight.", "These states are calculated without spin–orbit coupling, which would split Br 4p and Rb 4p.", "The remaining notes are on the crystal's structure and ground state.", "The gap of a halide in r²SCAN+rVV10 is typically 25 to 35% too narrow, by our tests."], "values": {"filled_shells": {"Rb 4p": {"electrons_per_atom": 6.0, "centre_eV": -10.7, "lower_mark_eV": -10.7, "upper_mark_eV": -10.7}, "Ge 4s": {"electrons_per_atom": 1.9, "centre_eV": -6.7, "lower_mark_eV": -10.6, "upper_mark_eV": -1.0}, "Ge 4p": {"electrons_per_atom": 1.8, "centre_eV": null, "lower_mark_eV": null, "upper_mark_eV": -1.7}, "Br 4p": {"electrons_per_atom": 5.4, "centre_eV": -2.8, "lower_mark_eV": -4.7, "upper_mark_eV": -1.8}}, "shares_within_0.3_eV_of_the_valence_band_top_percent": {"Br 4p": 56, "Ge 4s": 30, "Ge 4p": 13, "the rest": 2}, "shares_within_0.3_eV_of_the_conduction_band_bottom_percent": {"Ge 4p": 71, "Br 4p": 15, "Ge 4s": 2, "the rest": 12}, "shares_of_the_highest_filled_state_percent": {"Br 4p": 57, "Ge 4s": 32, "Ge 4p": 10, "the rest": 1}, "shares_of_the_lowest_empty_state_percent": {"Ge 4p": 73, "Br 4p": 13, "Ge 4s": 3, "the rest": 11}}, "structure": {"cell": {"a": 8.187, "b": 7.407, "c": 11.17}, "sites": [["Rb", "4a", 0.0911, 0.0395, 0], ["Ge", "4a", 0.0338, 0.5184, 0.2303], ["Br", "4a", 0.0065, 0.5799, 0.0082], ["Br", "4a", 0.1816, 0.8089, 0.2832], ["Br", "4a", 0.2051, 0.8307, 0.7104]], "relaxed_in": "r²SCAN+rVV10", "starting_structure": "a measured one from the Crystallography Open Database"}, "ground_state": {"method": "r²SCAN+rVV10", "program": "our DFT code", "energy_above_hull_meV_per_atom": 0, "magnetic_order": "none"}, "notes_on_the_results": {"notes": ["Part of Ge 4p lies far down, among the s bands, which pull its lower mark down to −14.8 eV, and can pull its centre too, which comes out at −4.84 eV, so neither is given as a value.", "The highest energy at which Rb 4p holds most of the states is −10.62 eV, and the next band begins 1.80 eV above that."]}, "run_times": {"this_property": ["Our DFT code, r²SCAN+rVV10 single point with density of states (20 atoms, 36 k-points, 280-point k-mesh for the density of states): 80 s on 16 vCPUs (AMD EPYC)."]}}